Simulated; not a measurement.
{"formula": "KRhSnO4", "space_group": "Imma", "property": "spin–orbit splittings at the band edges", "method": {"name": "r²SCAN with spin–orbit coupling", "program": "dft", "known_error": "In our tests on 11 semiconductors with no atom heavier than tellurium, r²SCAN's split-off energies were typically 5% under the measured ones (in Carrier and Wei, arXiv:cond-mat/0403409), while its gaps are usually too narrow, and its spin splittings have had only one test against measurement (Sakano et al., arXiv:1205.3005)."}, "notes": ["The bands, and so the gap, were made self-consistent with spin–orbit coupling, with no atom moved.", "The crystal has an inversion, which with time reversal keeps every level twofold, so no band's spins are split.", "Coordinates of k are in the reciprocal axes of the conventional cell.", "The remaining notes are on the crystal's structure and ground state.", "In our tests on compounds of Rh, Ir, Pd, Pt or Au with oxygen or a halogen, the gap in r²SCAN was typically 30 to 50% narrower than HSE06's, which may itself be too wide."], "values": {"r²SCAN_gap_without_the_coupling_eV": 1.64, "r²SCAN_gap_with_the_coupling_eV": 1.63, "valence_top_at": "near k = (0.25, 0.5, 0.5)", "conduction_bottom_at": "zone-boundary point k = (0, 0, 1)", "valence_spin_splitting_meV": 0, "valence_spin_splitting_coefficient_α_eV_Å": 0, "conduction_spin_splitting_meV": 0, "conduction_spin_splitting_coefficient_α_eV_Å": 0}, "structure": {"cell": {"a": 6.608, "b": 6.543, "c": 9.057}, "sites": [["K", "4e", 0, 0.25, 0.625], ["Rh", "4c", 0.25, 0.25, 0.25], ["Sn", "4a", 0, 0, 0], ["O", "8h", 0, 0.0559, 0.2276], ["O", "8i", 0.2026, 0.25, 0.0213]], "relaxed_in": "r²SCAN", "starting_structure": "a guess, made by putting other elements into a structure that a learned potential had relaxed, and scaling its cell"}, "ground_state": {"method": "r²SCAN", "program": "dft", "energy_above_hull_meV_per_atom": 135, "magnetic_order": "none"}, "notes_on_the_results": {"notes": ["Without the coupling, neither edge is a threefold level that lies clear of the other bands, so no split-off energy is given."]}, "run_times": {"this_property": ["r²SCAN+SOC single point with band energies (14 atoms, 48 k-points, with a search for the band edges over many further k-points): 6 s on 16 vCPUs (AMD EPYC)."]}}